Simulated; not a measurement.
{"material": "amorphous As₄₀Ge₂₅Se₃₅", "family": "selector and phase-change alloys", "design": {"base": "Ge", "second": "Se", "second_percent": 35, "third": "As", "third_percent": 40, "fourth": null, "fourth_percent": 0}, "nominal_atomic_percent": {"As": 40.0, "Ge": 25.0, "Se": 35.0}, "method": "A learned potential (a NEP) cooled 6 melts of about 100 atoms (starting temperature 1200 K) at 0.7 K/ps, under 0.3 GPa, and another, PET-MAD, annealed them. r²SCAN+rVV10 then relaxed each glass's atoms and volume at 0 K. The melts were cooled under a load, which was chosen to bring six trial glasses near their measured densities. So fast a quench leaves more disorder than a real glass has, and the composition may really crystallise or unmix. VASP then calculated the cells in r²SCAN+rVV10 at one k-point, without spin. A learned potential proposes how the ions follow a strain or a field, and directions in which it slides are pinned. That can leave one cell's modulus a fifth too high. The moduli are Voigt's averages, an upper bound. Neighbours are counted within 0.4 Å of the sum of their covalent radii but not across four-membered rings, and their means are over the atoms. The mean bond length averages each kind of bond's median. The formation energy is from the elements' crystals and molecules, with no correction. The electrons' responses are plain r²SCAN's. The spectrum is of independent electrons on a finer mesh, with the empty bands raised by HSE06's shift. Tauc's line is fitted where α is 100,000 to 400,000 per cm. The index is at 1550 nm, from that spectrum alone. The index leaves out the defects' absorption, below the Tauc gap or under 0.25 eV in r²SCAN. A nearly gapless cell's index can be a fifth from the others'.", "check_against_measurements": {"summary": "Against measurements on chalcogenide films and glasses, this method's mean error, and its root-mean-square error in a change, were: density 3% low and 4% (32 cases, and 1 with no value); Young's modulus 14% low and 20% (32 cases); index 7% high and 11% (18 cases); dielectric constant κ 4% high and 24% (8 cases, and 2 with no value); Tauc gap 22% low and 29% (27 cases). Over amorphous materials of all sorts, they were 1% high and 2% for 50 bond lengths, and 1% high and 13% for 53 coordination numbers. Between like materials the Tauc gap did no better than predicting no change. There were too few cases to judge dielectric constant κ. No formation energy or thermal conductivity was compared.", "properties": {"density": {"bar": "met", "least_change_taken_as_resolved": "10%"}, "Young's modulus": {"bar": "missed, with an error in a change of 20%, against a bar of 13% and 44% for predicting no change", "least_change_taken_as_resolved": "22%"}, "refractive index": {"bar": "missed, with an error in a change of 11%, against a bar of 3.5% and 22% for predicting no change", "least_change_taken_as_resolved": "13%"}, "mean bond length": {"bar": "missed, with an error in a change of 2.7% among films, against a bar of 2% and 22% for predicting no change", "least_change_taken_as_resolved": "4%"}, "mean coordination number": {"bar": "missed, with an error in a change of 13% (15% among films), against a bar of 10% and 69% for predicting no change", "least_change_taken_as_resolved": "17%"}}, "failed": {"Tauc gap, between like materials": "an error in a change of 29%, against a bar of 9% and 24% for predicting no change"}}, "remarks": ["Tauc's line is fitted to the cells' mean r²SCAN spectrum of independent electrons, raised by that much, where α is 100,000 to 400,000 cm⁻¹."], "density_g_per_cm3": {"mean": 4.625, "standard_error": 0.032, "cells": 6}, "youngs_modulus_gpa": {"mean": 25.52, "standard_error": 0.795, "cells": 6}, "refractive_index": {"mean": 3.376, "standard_error": 0.089, "cells": 4}, "static_dielectric_constant": {"mean": 13.158, "standard_error": 0.772, "cells": 2}, "tauc_gap_ev": {"mean": 1.049, "standard_error": 0.137, "cells": 4}, "mean_coordination": {"mean": 2.89, "standard_error": 0.01, "cells": 6}, "mean_bond_length_angstrom": {"mean": 2.446, "standard_error": 0.003, "cells": 6}, "formation_energy_ev_per_atom": {"mean": -0.04, "standard_error": 0.004, "cells": 6}, "neighbours": {"As": {"As": {"number": 1.783, "median_distance_angstrom": 2.489}, "Ge": {"number": 0.817, "median_distance_angstrom": 2.484}, "Se": {"number": 0.438, "median_distance_angstrom": 2.428}}, "Ge": {"As": {"number": 1.307, "median_distance_angstrom": 2.484}, "Ge": {"number": 0.347, "median_distance_angstrom": 2.499}, "Se": {"number": 2.173, "median_distance_angstrom": 2.397}}, "Se": {"As": {"number": 0.5, "median_distance_angstrom": 2.428}, "Ge": {"number": 1.552, "median_distance_angstrom": 2.397}}}, "spectrum": {"note": "Near and below the gap it includes the defect states that so fast a quench leaves.", "photon_energy_ev": [0.5, 1.0, 1.5, 2.0, 2.5, 3.0, 3.5, 4.0], "epsilon_2": [2.226, 2.232, 3.172, 4.812, 7.376, 8.995, 10.299, 11.044]}, "notes_on_the_results": {"remarks": ["Cell 1 gave no response to a field. Its ε∞ was very uneven or far too large, as a level in the gap can make it, and is left out.", "Cell 4 gave no response to a field. Its ε∞ was very uneven or far too large, as a level in the gap can make it, and is left out.", "HSE06's highest filled and lowest empty levels at Γ, which may be a defect's, lie 0.70, 0.93, 1.02, 0.83 eV apart in the cells. It puts the six levels on each side of the gap 0.38 eV further apart, on average, than r²SCAN does.", "The cells' own indices are 3.571, 3.455, 3.161, 3.303, and those cells' mean density is 4.613 g/cm³."]}, "run_times": ["melt and quench on a learned NEP in LAMMPS, and an anneal on PET-MAD-S 1.6, 6 runs (100 atoms): 1,120 to 1,478 s each on 4 vCPUs (AMD EPYC).", "r²SCAN+rVV10 relaxation in VASP, 6 runs (100 atoms): 368 to 1,122 s each on 16 vCPUs (AMD EPYC, Intel Xeon).", "r²SCAN response to a field in VASP, 4 runs (100 atoms): 2,252 to 4,061 s each on 16 vCPUs (AMD EPYC, Intel Xeon).", "r²SCAN+rVV10 force constants in VASP, 4 runs (100 atoms): 419 to 735 s each on 16 vCPUs (AMD EPYC, Intel Xeon).", "r²SCAN+rVV10 elastic constants in VASP, 6 runs (100 atoms): 614 to 961 s each on 16 vCPUs (AMD EPYC, Intel Xeon).", "HSE06 levels in VASP, 4 runs (100 atoms): 115 to 214 s each on 16 vCPUs (AMD EPYC, Intel Xeon).", "r²SCAN optical spectrum in VASP, 4 runs (100 atoms): 337 to 696 s each on 16 vCPUs (Intel Xeon)."]}